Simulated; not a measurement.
{"molecule": "NbCl5", "what": "How niobium pentachloride ionises, takes up an electron and breaks into ions, in the gas", "formula": "Cl5Nb", "about": "Each species is calculated as one molecule in vacuum, in its lowest form found. Molecules are chosen to fill series, and some have never been made.", "series": ["The ions of MCl5, in the gas", "The ions of NbCl4X, in the gas", "The ions of NbX5, in the gas", "The ions of NbF₅₋ₙClₙ, in the gas", "The ions of NbClₙ, in the gas", "Ions by the loss of Cl from MCl5, in the gas", "Ions by the loss of Cl from NbCl4X, in the gas", "Ions by the loss of X from NbCl4X, in the gas", "Ions by the loss of X from NbX5, in the gas", "Ions by the loss of Cl from NbF₅₋ₙClₙ, in the gas", "Ions by the loss of Cl from NbClₙ, in the gas"], "method": {"program": "PySCF 2.15.1, with density fitting. Our own code converges most of its orbitals, by direct minimisation, moves the atoms, and does some of its sums in a faster order.", "structures": "Relaxed in ωB97X-D3(BJ) and def2-TZVP (def2-SVP on C and H past 12 atoms), with core potentials beyond Kr, and with diffuse s and p functions for an anion. Differences of its forces gave the harmonic vibrations. Hirshfeld's charges and spins rest on spherical, spin-restricted Hartree–Fock atoms in their ground configurations, with fractional fillings.", "search": "A neutral's shapes, conformers and spins were searched with the learned potential OrbMol-v2, and then with DFT. Each ion was relaxed in its likely spins, first in def2-SVP, from the neutral's structure, from forms that the potential proposed and, with up to 8 atoms, from stretched and bent ones. It's the lowest form that any start reached, even if its bonds changed. Other isomers weren't searched for, and may lie lower.", "energies": "Differences of single points on those structures, with all electrons and scalar relativity (X2C), in x2c-TZVPPall with diffuse s, p and d functions (on H, x2c-TZVPall with a diffuse s). Each electronic state is the lowest found in ωB97X-D3(BJ), and the other methods start from it. Open shells are unrestricted, and so is a singlet where that was found to lower it. The main method is ωB97M-V, whose VV10 term is added after convergence, and B2GP-PLYP is a double hybrid. Each species has the spin that is lowest in ωB97M-V, unless all three other functionals put another lower. PBE0, and r²SCAN more so, tend to spread a hole or an extra electron too widely, which makes such ions too stable. An anion counts only if it holds its electron, in ωB97M-V and at its own structure, since the energy of one that doesn't depends on the basis.", "CCSD(T)": "On BHandHLYP's determinant of the same state, in x2c-QZVPPall with diffuse s to f functions (on H, x2c-TZVPPall with diffuse s and p). The empty orbitals are cut to the natural ones with fillings over about 10⁻⁴, and MP2 adds the rest. The valence is correlated, with the outer core of groups 1 to 12 and the filled d shell of groups 13 and 14. It isn't extrapolated to a complete basis.", "shared_terms": "Every method's value includes the same spin–orbit shift, from two-component X2C with Boettger's screening, in a split-valence basis, with 30% exact and 70% non-collinear Slater exchange, whose spin part is scaled where a transition metal's spin would otherwise change. In tests that scaling itself lowered a state by up to 0.14 eV (2% of an ionisation energy), and which states had it isn't recorded. The shift can also miss much of a degenerate level's lowering, which matters most in small radicals of heavy metals. Adiabatic values and thresholds are for 0 K, with the same unscaled zero-point energies. Vertical ones have none. An affinity is positive where the anion lies below the neutral.", "neutrals_whose_search_was_refined_in_PBE0-D3(BJ)_in_dft": ["NbCl5", "NbCl4"]}, "checks_against_measurements": ["On 24 measured vertical ionisation energies of transition metals' compounds (d⁰ and d¹⁰ halides and oxides, metallocenes and two carbonyls), ωB97M-V is off by a mean of 0.22 eV (2.3%), which passes the limit of 5% that was set beforehand, as do its trends. It had no case like this one, so this counts as unchecked.", "On 23 measured adiabatic ionisation energies of transition metals' compounds (small oxides, carbonyls, Cp compounds and three monofluorides), ωB97M-V is off by a mean of 0.22 eV (2.9%), which passes the limit of 5% that was set beforehand, as do its trends. It had no case like this one, so this counts as unchecked.", "On 36 measured adiabatic electron affinities of transition metals' compounds (mostly oxides and carbonyls, with only two halides), ωB97M-V is off by a mean of 0.20 eV (9.8%), which passes the limit of 12% that was set beforehand, as do its trends. It had no case like this one, so this counts as unchecked.", "On 14 measured vertical detachment energies (two thirds of them of metal halides' closed-shell anions), ωB97M-V is off by a mean of 0.13 eV (2.7%), but that is too few to judge. It gave no value for 1 more. Its mean signed error is -2.0%, and its largest is 0.22 eV. Its differences between related molecules are 17% off, and 5 of the 5 that are clearly not zero have the right sign. The other methods' mean errors are PBE0-D3(BJ) 11.1% on 14, r²SCAN-D4 15.0% on 14, B2GP-PLYP-D3(BJ) 5.4% on 14, CCSD(T) 1.2% on 14.", "On 16 measured thresholds of dissociative ionisation (of halomethanes, three hydrides and three carbonyls), ωB97M-V is off by a mean of 0.25 eV (2.1%), which passes the limit of 3% that was set beforehand, as do its trends. It had no case like this one, so this counts as unchecked.", "Vertical affinities and the other thresholds have no check of their own."], "check_of_the_search": "120 of these molecules, of up to 25 atoms, were drawn at random and calculated again from other starts, with twice the search. Of 63 main-group ones, 59 kept their ionisation energies and adiabatic affinity within 0.05 eV (about 0.5% of an ionisation energy), and in 1 a value changed by over 0.2 eV or only one search found the ion. Of 57 with a transition metal, 54 kept their ionisation energies and adiabatic affinity within 0.05 eV (about 0.5% of an ionisation energy), and in none a value changed by over 0.2 eV or only one search found the ion.", "check_in_a_second_code": "Psi4 1.11 repeated ωB97M-V's single points for 56 small molecules drawn at random, from its own first guess and with no search for the electronic state. Of 99 adiabatic ionisation energies and affinities, 88 agree within 0.02 eV (about 0.2% of an ionisation energy, or 1% of an affinity), and 9 differ by over 0.1 eV. In 8 of those Psi4's total energies are the higher, as they would be if it stopped in a higher state. The median difference is 0.3 meV. ", "doubts": ["Some of these results are doubtful; see the notes after them."], "ionisation": {"vertical_ionisation_energy": {"eV": {"ωB97M-V": 11.31, "PBE0-D3(BJ)": 10.88, "r²SCAN-D4": 10.58, "B2GP-PLYP-D3(BJ)": 11.2, "CCSD(T)": 11.23}, "agreement": "They agree on its sign, and span 0.73 eV (6% of ωB97M-V's).", "of_which_eV": {"spin–orbit": -0.03}}, "adiabatic_ionisation_energy": {"eV": {"ωB97M-V": 10.2, "PBE0-D3(BJ)": 10.04, "r²SCAN-D4": 10.01, "B2GP-PLYP-D3(BJ)": 10.15, "CCSD(T)": 10.22}, "agreement": "They agree on its sign, and span 0.21 eV (2% of ωB97M-V's).", "of_which_eV": {"zero-point": 0.0, "spin–orbit": 0.0}}, "the_ion's_relaxation_from_the_neutral's_structure_in_ωB97M-V_eV": -1.14, "the_orbital_that_is_emptied_in_ωB97M-V": {"percent_on": {"Cl 3p": 99}, "rms_radius_Å": 2.1, "without_that_electron_it_is_a": "doublet"}}, "attachment": {"vertical_electron_affinity": {"eV": {"ωB97M-V": 3.06, "PBE0-D3(BJ)": 2.85, "r²SCAN-D4": 2.59, "B2GP-PLYP-D3(BJ)": 2.74, "CCSD(T)": 2.88}, "agreement": "They agree on its sign, and span 0.47 eV (15% of ωB97M-V's).", "of_which_eV": {"spin–orbit": 0.04}}, "adiabatic_electron_affinity": {"eV": {"ωB97M-V": 3.42, "PBE0-D3(BJ)": 3.15, "r²SCAN-D4": 2.95, "B2GP-PLYP-D3(BJ)": 3.07, "CCSD(T)": 3.22}, "agreement": "They agree on its sign, and span 0.47 eV (14% of ωB97M-V's).", "of_which_eV": {"zero-point": 0.03, "spin–orbit": 0.01}}, "anion's_vertical_detachment_energy": {"eV": {"ωB97M-V": 3.63, "PBE0-D3(BJ)": 3.36, "r²SCAN-D4": 3.06, "B2GP-PLYP-D3(BJ)": 3.23, "CCSD(T)": 3.38}, "agreement": "They agree on its sign, and span 0.57 eV (16% of ωB97M-V's).", "of_which_eV": {"spin–orbit": 0.01}}, "the_ion's_relaxation_from_the_neutral's_structure_in_ωB97M-V_eV": -0.35, "the_extra_electron's_orbital_in_the_relaxed_anion_in_ωB97M-V": {"percent_on": {"Nb 4d": 66, "Cl 3p": 27, "beyond the free atoms' filled and partly filled shells": 6}, "rms_radius_Å": 1.6, "without_that_electron_it_is_a": "singlet"}}, "breaking": {"a_threshold_is": "The least energy that an electron has to bring, for two parts at rest in their lowest forms. An ion can appear later than that, since no barrier or rate of breaking is calculated, and attachment happens only at the molecule's resonances, which aren't calculated either. A negative threshold means that the step gives out energy. To break a bond into neutrals or an ion pair, an electron usually has to excite the molecule first, which can take several eV more than the energy given. Only the breaks that are listed were calculated, and another, such as one within a ligand or the loss of H2 or HX, may need less.", "breaks": [{"parts": [{"species": "NbCl4", "name": "niobium tetrachloride", "spins": {"NbCl4": "doublet", "NbCl4⁺": "singlet", "NbCl4⁻": "triplet"}, "in_ωB97M-V_eV": {"adiabatic ionisation energy": 7.92, "adiabatic electron affinity": 2.69}}, {"species": "Cl", "name": "chlorine atom", "spins": {"Cl": "doublet", "Cl⁺": "triplet", "Cl⁻": "singlet"}, "in_ωB97M-V_eV": {"adiabatic ionisation energy": 12.99, "adiabatic electron affinity": 3.59}}], "thresholds": [{"bond dissociation energy at 0 K": "NbCl5 → NbCl4 + Cl", "eV": {"ωB97M-V": 2.73, "PBE0-D3(BJ)": 2.89, "r²SCAN-D4": 3.12, "B2GP-PLYP-D3(BJ)": 3.01, "CCSD(T)": 2.88}, "agreement": "They agree on its sign, and span 0.39 eV (14% of ωB97M-V's).", "of_which_eV": {"zero-point": -0.05, "spin–orbit": -0.04}}, {"dissociative ionisation": "e⁻ + NbCl5 → NbCl4⁺ + Cl + 2 e⁻", "eV": {"ωB97M-V": 10.65, "PBE0-D3(BJ)": 10.66, "r²SCAN-D4": 10.71, "B2GP-PLYP-D3(BJ)": 10.63, "CCSD(T)": 10.62}, "agreement": "They agree on its sign, and span 0.09 eV (1% of ωB97M-V's).", "of_which_eV": {"zero-point": -0.02, "spin–orbit": -0.04}, "dissociation_energy_of_NbCl5⁺_into_these_in_ωB97M-V_eV": 0.46}, {"dissociative ionisation": "e⁻ + NbCl5 → NbCl4 + Cl⁺ + 2 e⁻", "eV": {"ωB97M-V": 15.71, "PBE0-D3(BJ)": 15.86, "r²SCAN-D4": 16.14, "B2GP-PLYP-D3(BJ)": 15.89, "CCSD(T)": 15.78}, "agreement": "They agree on its sign, and span 0.43 eV (3% of ωB97M-V's).", "of_which_eV": {"zero-point": -0.05, "spin–orbit": -0.01}, "dissociation_energy_of_NbCl5⁺_into_these_in_ωB97M-V_eV": 5.52}, {"dissociative attachment": "e⁻ + NbCl5 → NbCl4⁻ + Cl", "eV": {"ωB97M-V": 0.03, "PBE0-D3(BJ)": 0.34, "r²SCAN-D4": 0.69, "B2GP-PLYP-D3(BJ)": 0.51, "CCSD(T)": 0.3}, "agreement": "They leave its sign open, as one is within 0.05 eV of zero, and span 0.66 eV.", "of_which_eV": {"zero-point": -0.08, "spin–orbit": -0.04}, "dissociation_energy_of_NbCl5⁻_into_these_in_ωB97M-V_eV": 3.45}, {"dissociative attachment": "e⁻ + NbCl5 → NbCl4 + Cl⁻", "eV": {"ωB97M-V": -0.86, "PBE0-D3(BJ)": -0.63, "r²SCAN-D4": -0.45, "B2GP-PLYP-D3(BJ)": -0.5, "CCSD(T)": -0.64}, "agreement": "They agree on its sign, and span 0.41 eV (48% of ωB97M-V's).", "of_which_eV": {"zero-point": -0.05, "spin–orbit": 0.0}, "dissociation_energy_of_NbCl5⁻_into_these_in_ωB97M-V_eV": 2.56}, {"ion pair": "e⁻ + NbCl5 → NbCl4⁺ + Cl⁻ + e⁻", "eV": {"ωB97M-V": 7.07, "PBE0-D3(BJ)": 7.14, "r²SCAN-D4": 7.13, "B2GP-PLYP-D3(BJ)": 7.12, "CCSD(T)": 7.1}, "agreement": "They agree on its sign, and span 0.07 eV (1% of ωB97M-V's).", "of_which_eV": {"zero-point": -0.02, "spin–orbit": 0.0}}]}], "notes": ["In ωB97M-V the lowest dissociative ionisation here is e⁻ + NbCl5 → NbCl4⁺ + Cl + 2 e⁻, at 10.65 eV. It's the lowest in the other methods too.", "In ωB97M-V the lowest dissociative attachment here is e⁻ + NbCl5 → NbCl4 + Cl⁻, at -0.86 eV. It's the lowest in the other methods too."]}, "structures": [{"species": "NbCl5", "spin": "singlet", "in_ωB97X-D3(BJ)": {"parts": [{"part": "Nb", "count": 1, "Hirshfeld_charge_e": 0.74}, {"part": "Cl", "count": 3, "distances_Å": {"Nb–Cl": 2.254}, "Hirshfeld_charge_e": -0.12}, {"part": "Cl", "count": 2, "distances_Å": {"Nb–Cl": 2.304}, "Hirshfeld_charge_e": -0.18}], "angles_degrees": {"Cl–Nb–Cl": [90, 120, 180]}, "zero_point_energy_eV": 0.189, "harmonic_wavenumbers_cm⁻¹": "60 60 150 151 180 187 188 334 416 420 454 454", "atoms_Å": "Nb 0.000 0.000 0.000; Cl -1.414 -1.737 0.256; Cl -1.394 1.325 1.270; Cl 1.395 -1.322 -1.271; Cl -0.252 1.408 -1.742; Cl 1.665 0.333 1.482"}}, {"species": "NbCl5⁺", "spin": "doublet", "⟨S²⟩_in_ωB97M-V": 0.76, "starts_relaxed": {"by the learned potential": 17, "by DFT": 7}, "in_ωB97X-D3(BJ)": {"parts": [{"part": "Nb", "count": 1, "Hirshfeld_charge_e": 0.79, "Hirshfeld_spin": 0.01}, {"part": "Cl", "count": 1, "distances_Å": {"Nb–Cl": 2.182}, "Hirshfeld_charge_e": 0.04, "Hirshfeld_spin": 0.0}, {"part": "Cl", "count": 1, "distances_Å": {"Nb–Cl": 2.415}, "Hirshfeld_charge_e": 0.07, "Hirshfeld_spin": 0.5}, {"part": "Cl", "count": 1, "distances_Å": {"Nb–Cl": 2.211}, "Hirshfeld_charge_e": -0.01, "Hirshfeld_spin": 0.0}, {"part": "Cl", "count": 1, "distances_Å": {"Nb–Cl": 2.195}, "Hirshfeld_charge_e": 0.01, "Hirshfeld_spin": 0.0}, {"part": "Cl", "count": 1, "distances_Å": {"Nb–Cl": 2.381}, "Hirshfeld_charge_e": 0.09, "Hirshfeld_spin": 0.49}], "angles_degrees": {"Cl–Nb–Cl": [63, 87, 92, 99, 101, 104, 109, 116, 131, 149]}, "zero_point_energy_eV": 0.191, "harmonic_wavenumbers_cm⁻¹": "1i 106 128 139 143 158 256 275 398 473 490 516", "atoms_Å": "Nb 0.000 0.000 0.000; Cl -1.571 -1.497 0.225; Cl -0.736 1.569 1.681; Cl 1.660 -1.119 -0.939; Cl -0.549 1.368 -1.627; Cl 1.418 0.300 1.889"}}, {"species": "NbCl5⁻", "spin": "doublet", "⟨S²⟩_in_ωB97M-V": 0.75, "starts_relaxed": {"by the learned potential": 17, "by DFT": 7}, "in_ωB97X-D3(BJ)": {"parts": [{"part": "Nb", "count": 1, "Hirshfeld_charge_e": 0.56, "Hirshfeld_spin": 0.81}, {"part": "Cl", "count": 2, "distances_Å": {"Nb–Cl": 2.321}, "Hirshfeld_charge_e": -0.28, "Hirshfeld_spin": 0.05}, {"part": "Cl", "count": 2, "distances_Å": {"Nb–Cl": 2.399}, "Hirshfeld_charge_e": -0.37, "Hirshfeld_spin": 0.06}, {"part": "Cl", "count": 1, "distances_Å": {"Nb–Cl": 2.311}, "Hirshfeld_charge_e": -0.25, "Hirshfeld_spin": 0.0}], "angles_degrees": {"Cl–Nb–Cl": [90, 114, 122, 124, 180]}, "zero_point_energy_eV": 0.159, "harmonic_wavenumbers_cm⁻¹": "32 61 118 138 140 149 163 290 344 354 367 407", "atoms_Å": "Nb 0.000 0.000 0.000; Cl -1.429 -1.802 0.317; Cl -1.449 1.381 1.322; Cl 1.443 -1.386 -1.325; Cl -0.238 1.452 -1.782; Cl 1.651 0.190 1.618"}}], "notes_on_the_results": {"doubts": ["CCSD(T) is unsure, since its triples move it by 0.77 eV for e⁻ + NbCl5 → NbCl4⁻ + Cl."]}, "run_times": ["ωB97X-D3(BJ) relaxations of a neutral species, with its vibrations, and its single points in four functionals and with spin–orbit coupling, and its ions at that structure, its Hartree–Fock orbitals and its dipole in small fields, in PySCF, 2 runs (5 to 6 atoms): 630 to 851 s each on 8 vCPUs (AMD EPYC).", "CCSD(T) in a quadruple-zeta basis, in PySCF, 6 runs (6 atoms): 663 to 5,813 s each on 32 vCPUs (AMD EPYC, Intel Xeon).", "search over the ions' shapes, conformers and spins, with the learned potential OrbMol-v2, 2 runs (5 to 6 atoms): 20 s each on 4 vCPUs (AMD EPYC).", "ωB97X-D3(BJ) relaxations of a cation, with its vibrations, and its single points in four functionals and with spin–orbit coupling, in PySCF, 2 runs (5 to 6 atoms): 437 to 815 s each on 8 vCPUs (AMD EPYC).", "ωB97X-D3(BJ) relaxations of an anion, with its vibrations, and its single points in four functionals and with spin–orbit coupling, in PySCF, 2 runs (5 to 6 atoms): 1,121 to 1,328 s each on 8 vCPUs (AMD EPYC).", "CCSD(T) in a quadruple-zeta basis, in PySCF, 6 runs (5 atoms): 268 to 3,658 s each on 16 vCPUs (AMD EPYC, Intel Xeon).", "ωB97X-D3(BJ) relaxations of a neutral species, with its vibrations, and its single points in four functionals and with spin–orbit coupling, and its ions at that structure, its Hartree–Fock orbitals and its dipole in small fields, in PySCF (1 atoms): 20 s on 4 vCPUs (AMD EPYC).", "CCSD(T) in a quadruple-zeta basis, in PySCF, 3 runs (1 atoms): 6 to 10 s each on 4 vCPUs (AMD EPYC).", "ωB97X-D3(BJ) relaxations of a cation, with its vibrations, and its single points in four functionals and with spin–orbit coupling, in PySCF (1 atoms): 14 s on 4 vCPUs (AMD EPYC).", "ωB97X-D3(BJ) relaxations of an anion, with its vibrations, and its single points in four functionals and with spin–orbit coupling, in PySCF (1 atoms): 13 s on 4 vCPUs (AMD EPYC)."]}